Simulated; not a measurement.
{"formula": "Cu5Zn", "space_group": "C2/m", "property": "orbital make-up of the electronic states", "method": {"name": "r²SCAN, with Löwdin's projections of the states", "program": "our DFT code", "known_error": "In our tests on 61 crystals, our DFT code and VASP agreed within 0.05 eV on a centre and 1 point on a share nine times in ten, but another choice of orbitals often changes a share by 10 to 60% of itself, and typically moves a centre by 0.1 eV, or by 0.3 for an early metal's d and 0.7 for a metal's p."}, "notes": ["Our DFT code projects the states on free atoms' orbitals, made orthogonal by Löwdin's method, and our own script averages over energy, so counts and shares are approximate.", "A shell's centre is the mean energy of the middle 80% of its filled states, over all its element's atoms, and its marks are the means around their 10% and 90% points. Its count includes its share of the bonds, so a formally empty shell has one too.", "In our tests against measurement (in arXiv:1505.05245 and arXiv:2007.11150), r²SCAN put the d states of Zn and Cd 1.6 to 3.2 eV too high.", "Energies are from the Fermi level, and states are counted down to −12 eV, or −17 for Zn 3d. A shell may have gaps between its marks, so its centre is a mean and needn't be a level. Weight in a distant band can pull a mark far out, and the centre too.", "Densities of states are of both spins, and are converged to about 5%, except beside narrow peaks and in dips. Those at the Fermi level are averaged over about 0.1 eV, so beside a steep edge they take in its tail."], "caution": "Some of these results are doubtful; see the notes after them.", "structure": {"cell": {"a": 10.996, "b": 2.577, "c": 5.122, "beta": 103.41}, "sites": [["Cu", "2a", 0, 0, 0], ["Cu", "4i", 0.3325, 0, 0.1641], ["Cu", "4i", 0.3318, 0, 0.6681], ["Zn", "2c", 0, 0, 0.5]], "relaxed_in": "r²SCAN", "starting_structure": "a calculated one from the Alexandria database"}, "values": {"filled_shells": {"Cu 3d": {"electrons_per_atom": 9.8, "centre_eV": -3.12, "lower_mark_eV": -4.6, "upper_mark_eV": -2.0}, "Zn 3d": {"electrons_per_atom": 10.0, "centre_eV": -7.82, "lower_mark_eV": -8.2, "upper_mark_eV": -7.1}}, "states_at_the_fermi_level_per_eV_per_atom": 0.27, "mean_states_per_eV_per_atom_in_ranges_from_the_fermi_level": {"−1.5 to 0 eV": 0.34, "−0.3 to 0 eV": 0.28, "0 to 0.3 eV": 0.28, "0 to 1.5 eV": 0.26}, "shares_at_the_fermi_level_percent": {"Cu 3d": 28, "the rest": 71}, "states_at_the_fermi_level_per_eV_per_atom_of_its_element": {"Cu 3d": 0.09, "Zn 3d": 0.008}}, "ground_state": {"method": "r²SCAN", "program": "our DFT code", "energy_above_hull_meV_per_atom": 12, "magnetic_order": "none"}, "notes_on_the_results": {"notes": ["Within 1.5 eV of the Fermi level the density of states, per eV and atom and averaged over about 0.1 eV, is highest (0.47) at the lower end of that range. Within 1.5 eV of the Fermi level it is lowest (0.22) at +1.40 eV.", "The rest of the states lies in shells that aren't named, such as most elements' outer s, or in no orbital, as between the atoms. At the Fermi level it is so large that the named shells are a poor description. Most metals' empty p shells aren't projected on, so their neighbours' counts and shares take in part of that weight.", "The remaining notes are on the crystal's structure and ground state.", "The crystal's relaxation began in space group P-1 with 6 atoms in the primitive cell, and ended within 0.03 Å of the higher symmetry of space group C2/m.", "Another structure of this formula, one from Alexandria in space group C2/m too but with its atoms arranged differently, lies 11 meV per atom below the crystal."]}, "run_times": {"this_property": ["Our DFT code, r²SCAN single point with density of states (6 atoms, 686 k-points, 4,056-point k-mesh for the density of states): 65 s on 16 vCPUs (Intel Xeon)."]}}